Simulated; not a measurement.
{"formula": "Li2YNpS4", "space_group": "P2/m", "property": "relaxed structure and formation energy", "method": {"name": "r²SCAN", "program": "dft", "known_error": "On compounds of Pa to Cm in our tests, with or without rVV10, it missed over 50 measured formation enthalpies by 0.07 to 0.08 eV per atom and 147 volumes by 2.2% on average."}, "notes": ["A learned potential took the relaxation's first steps, and DFT finished it. No distortion of lower symmetry was looked for, except any that an order of spins or orbitals brings, so the crystal may be unstable against one.", "The values with spin–orbit coupling rest on a further run, with no atom moved and the spins started along c. All the others leave it out. With Pa to Cm we haven't tested the coupling's effect on the formation energy against measurement, and it can differ much between functionals and between programs.", "The hull is built from a list of measured and predicted phases of these elements, in the same method. Most of those were relaxed by a learned potential and then loosely by DFT, which in a few left the potential's cell as it was.", "In our tests the cohesive energies of 22 transition metals missed by 0.4 eV per atom on average, and a compound carries its elements' errors in proportion.", "In our tests the cohesive energies of Th to Cm missed by up to 1 eV per atom.", "A label such as Li1 counts that element's sites, in the structure's order.", "The formation energy is relative to bcc Li, hcp Y (ferromagnetic in r²SCAN, unlike the real metal; the moments lower that metal by about 40 meV per Y atom), α-Np and orthorhombic S₈.", "Our list of phases has no other structure of this formula, so none was compared.", "A partly filled 5f shell has several states in r²SCAN, and a calculation can end in one that is up to 0.1 eV per atom above the lowest, with another gap and another ranking of the magnetic orders.", "The moments on neptunium are the spins alone, without the orbital moment, which opposes the spin and is usually as large or larger. The real moments on neptunium, and their order, may be quite different, or they may vanish.", "Neptunium has no stable isotope, so this crystal is radioactive.", "With spin–orbit coupling a gap in r²SCAN is usually too narrow, so it needn't be nearer the real one than the gap without.", "r²SCAN can choose the wrong magnetic order, or give one to a crystal that really has none."], "values": {"formation_energy_eV_per_atom": -2.005, "energy_above_hull_meV_per_atom": 22, "cohesive_energy_eV_per_atom": 4.94, "band_gap_eV": 0.82, "gap_is_direct": false, "least_direct_gap_eV": 0.84, "density_g_per_cm3": 4.6, "volume_Å3_per_atom": 21.12, "magnetic_order": "antiferromagnetic", "kind_of_order_is_decided_in_this_method": null, "net_moment_μB_per_formula_unit": 0.0, "formation_energy_with_spin_orbit_eV_per_atom": -1.98, "band_gap_with_spin_orbit_eV": 0.53, "dimensions_of_bonding": 3, "is_polar": false, "nearest_neighbours_Å": {"Li–S": 2.73, "Y–S": 2.74, "Np–S": 2.8}, "neighbours": {"Li1": "6 S (2 at 2.73 and 4 at 2.74 Å) [LiS₆ octahedron, angles 87 to 93°]", "Li2": "6 S (4 at 2.78 and 2 at 2.79 Å) [LiS₆ octahedron, angles 87 to 93°]", "Y": "6 S (2 at 2.74 and 4 at 2.75 Å) [YS₆ octahedron]", "Np": "6 S at 2.80 Å [NpS₆ octahedron]", "S1": "3 Li (1 at 2.73 and 2 at 2.78 Å), 2 Y at 2.75 Å and 1 Np at 2.80 Å", "S2": "3 Li (2 at 2.74 and 1 at 2.79 Å), 1 Y at 2.74 Å and 2 Np at 2.80 Å"}, "shortest_distances_of_other_pairs_Å": {"Li–Y": 3.85, "Li–Np": 3.85, "Li–Li": 3.97, "Y–Y": 3.97, "Np–Np": 3.97, "Y–Np": 3.97}, "lowest_mixture_of_other_formulas": [{"formula": "LiYS2", "space_group": "R-3m", "share_of_atoms": 0.5, "formation_energy_eV_per_atom": -2.123, "structure_is_from": "the Materials Project"}, {"formula": "Np2S3", "space_group": "Pnma", "share_of_atoms": 0.312, "formation_energy_eV_per_atom": -2.181, "structure_is_from": "the Materials Project"}, {"formula": "Li2S", "space_group": "Fm-3m", "share_of_atoms": 0.188, "formation_energy_eV_per_atom": -1.511, "structure_is_from": "the Materials Project"}], "energy_above_that_mixture_meV_per_atom": 22}, "structure": {"cell": {"a": 6.596, "b": 3.971, "c": 6.882, "beta": 110.34}, "sites": [["Li", "1a", 0, 0, 0], ["Li", "1f", 0, 0.5, 0.5], ["Y", "1e", 0.5, 0.5, 0], ["Np", "1g", 0.5, 0, 0.5], ["S", "2m", 0.2488, 0, 0.7553], ["S", "2n", 0.2466, 0.5, 0.2426]], "relaxed_in": "r²SCAN", "before_relaxation": {"source": "a calculated one from the Alexandria database", "space_group": "P2/m", "cell": {"a": 6.583, "b": 3.929, "c": 6.806, "beta": 110.35}, "sites": [["Li", "1a", 0, 0, 0], ["Li", "1f", 0, 0.5, 0.5], ["Y", "1e", 0.5, 0.5, 0], ["Np", "1g", 0.5, 0, 0.5], ["S", "2m", 0.2469, 0, 0.7504], ["S", "2n", 0.2485, 0.5, 0.2489]]}}, "notes_on_the_results": {"notes": ["Through its 6 S, Li1 shares edges with 6 Li, 4 Y and 2 Np, and corners with 6 Np. Through its 6 S, Li2 shares edges with 6 Li, 2 Y and 4 Np, and corners with 6 Y. Through its 6 S, Y shares edges with 6 Li, 2 Y and 4 Np, and corners with 6 Li. Through its 6 S, Np shares edges with 6 Li, 4 Y and 2 Np, and corners with 6 Li.", "Its gap is called direct or indirect in the zone of the magnetic cell, which is twice as large as the crystal's primitive cell and folds its bands. r²SCAN puts the filled 5f levels of neptunium too high and the empty ones too low, so the real gap may be much wider than r²SCAN's.", "A run with spin–orbit coupling can settle in several states, so it was started both afresh and from the saved density of a run without the coupling. The two ended 4 meV per Np atom apart, which is too close to rank. The values with the coupling are those of the start from the density, and the fresh start had a gap of 0.65 eV. These starts can't rule out a still lower state. Each run that read the density was on the DFT code, and its time includes a repeat of the run that saved it.", "The runs that ranked the magnetic orders may have filled the f orbitals differently. Another order may be as low or lower, so the one that is given isn't established."]}, "run_times": {"relaxation_and_ground_state": ["The learned potential PET-OMat, first guess at the structure, which DFT may not use (8 atoms): 10 s on 4 vCPUs (Intel Xeon).", "r²SCAN single point, 12 runs (spin-polarised): from 33 s (8 atoms, 80 k-points, light settings) to 2.7 min (8 atoms, 54 k-points) on 4 vCPUs (Intel Xeon), summing to 11 min.", "r²SCAN single point, 4 runs (spin-polarised): from 26 s (8 atoms, 256 k-points) to 46 s (16 atoms, 120 k-points) on 16 vCPUs (Intel Xeon), summing to 2.2 min.", "r²SCAN relaxation (8 atoms, 240 k-points, spin-polarised, 6 steps): 2.2 min on 16 vCPUs (Intel Xeon).", "r²SCAN single point with band energies, 3 runs (16 atoms, spin-polarised): from 45 s (120 k-points, bands at 10 k-points) to 1.7 min (120 k-points, bands at 112 k-points) on 16 vCPUs (Intel Xeon), summing to 3.3 min.", "r²SCAN+SOC single point with band energies, 4 runs (16 atoms, 48 k-points): from 4.6 min (bands at 10 k-points) to 15 min (with a search for the band edges over many further k-points) on 16 vCPUs (Intel Xeon), summing to 41 min.", "Together these used 14 vCPU-hours."]}}